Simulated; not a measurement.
{"formula": "FeBr2", "space_group": "C2/m", "property": "a structure, formation energy and energy above competing phases from up to four learned potentials", "method": {"name": "a look by learned potentials, starting from the crystal as relaxed in r²SCAN+U+rVV10 (U = 2.5 eV on Fe)", "program": "UPET 0.3.1; MACE 0.3.16; ASE 3.30", "run_in": "the learned potential PET-OMATPES", "as_run": ["Learned potentials relaxed the crystal again, with its symmetry kept, so the structure and all values here come from their relaxations and not from DFT's. They give no moments and no gap. This is PET-OMATPES's structure."], "in_general": "Up to four learned potentials, and not DFT, relax the crystal, its elements and its likeliest competing phases: PET-MAD 1.6 and PET-OMATPES, which learned r²SCAN, and PET-OMat and MACE-MPA-0, which learned PBE. The first that suits it gives the values. None has dispersion or tells magnetic orders apart. For nine in ten dense, nonmagnetic crystals, volume was within 1% of r²SCAN's, and energy above competing phases within 25 meV per atom. ASE relaxes each structure, and our own scripts compare their energies. A gas is taken as a solid, with a fixed correction to r²SCAN's gas in the potentials that learned that functional."}, "notes": ["potential | learned from | space group | volume (Å³ per atom) | formation energy (eV per atom) | height above the lowest mixture (meV per atom) | height above the formula's lowest other listed structure (meV per atom)", "Fixed settings of the potentials' relaxations of a crystal and its competing phases, unless a run says otherwise: BFGS moves the atoms and the cell together, in steps of up to 0.15 Å, until the forces are under 0.003 eV/Å or ten energies in a row lie within 0.04 meV per atom. It stops after 300 steps, or fewer in a cell of over 20 atoms, and has then settled only if its energy moved by under 2 meV per atom in the last fifth of those steps."], "caution": "Some of these results are doubtful; see the notes after them.", "structure": {"cell": {"a": 6.597, "b": 3.729, "c": 6.22, "beta": 90.11}, "sites": [["Fe", "2a", 0, 0, 0], ["Br", "4i", 0.3339, 0, 0.7597]], "relaxed_in": "r²SCAN+U+rVV10 (U = 2.5 eV on Fe)", "starting_structure": "a measured one from the Crystallography Open Database"}, "values": {"volume_in_a_learned_potential_at_its_own_relaxed_structure_in_Å³_per_atom": 26.32, "formation_energy_in_a_learned_potential_at_its_own_relaxed_structures_in_eV_per_atom": -0.718, "energy_above_competing_phases_in_a_learned_potential_at_its_own_relaxed_structures_in_meV_per_atom": -74}, "notes_on_the_results": {"notes": ["Learned potentials relaxed the crystal again, with its symmetry kept, so the structure and all values here come from their relaxations and not from DFT's. They give no moments and no gap. This is PET-OMATPES's structure.", "Relaxed FeBr₂: space group P-3m1, 3 atoms in the primitive cell, 26.32 Å³ per atom, 4.54 g/cm³", "{\"group\": \"P-3m1\", \"cell\": {\"a\": 3.753, \"c\": 6.471}, \"sites\": [[\"Fe\", \"1a\", 0, 0, 0], [\"Br\", \"2d\", \"1/3\", \"2/3\", 0.229]]}", "The crystal began in space group C2/m with 3 atoms in the primitive cell, and ended within 0.03 Å of this higher symmetry.", "Neighbours: Fe has 6 Br at 2.63 Å [FeBr₆ octahedron]. Br has 3 Fe at 2.63 Å. The shortest Fe–Fe distance is 3.75 Å.", "The strongest bonds, judged by their lengths, form layers, and the shortest contact between those is Br–Br at 4.12 Å.", "PET-OMATPES | r²SCAN | P-3m1 | 26.32 | −0.718 | −74 | −3", "MACE-MPA-0 | PBE | P-3m1 | 26.70 | −0.426 | 8 | 60", "Each potential's energies are on its own scale. It relaxed the elements too, and the listed phases that were likeliest to compete: 2 compounds of other formulas and 2 other structures of this formula. In PET-OMATPES the energy above these competing phases is −74 meV per atom, which is the height above the mixture. The crystal lies within 5 meV per atom of the lowest other listed structure in that potential, which counts as a tie.", "PET-MAD is left out, since it learned from calculations without spin. PET-OMat gave no structure, since the crystal's parts lie further apart than it can feel. Given the above, the following numbers count as no result, and can be far off. PET-MAD gave a volume of 22.98 Å³ per atom, a formation energy of −0.654 eV per atom, a height of −280 meV per atom above the lowest mixture and a height of −4 meV per atom above the formula's lowest other listed structure. PET-OMat, which ended with a gap too wide for it to feel across, gave a volume of 27.96 Å³ per atom, a formation energy of −0.436 eV per atom, a height of 17 meV per atom above the lowest mixture and a height of 59 meV per atom above the formula's lowest other listed structure.", "In PET-OMATPES and PET-MAD, the lowest mixture is 92% Fe₃Br₈ (from OQMD, space group C2/m) and 8% elemental Fe (space group Im-3m), by atoms. In MACE-MPA-0 and PET-OMat, it is 94% Fe₅Br₁₂ (from our own calculations, space group P1) and 6% elemental Fe (space group Im-3m), by atoms. In PET-OMATPES and PET-MAD, the formula's lowest other listed structure is FeBr₂ (structure by analogy, space group Fd-3m). In MACE-MPA-0 and PET-OMat, it is FeBr₂ (from Alexandria, space group Ibam).", "PET-OMATPES learned plain r²SCAN, with no Hubbard U and no fitted references, so its energies aren't on the scale of a ground state in r²SCAN+U+rVV10. This crystal's bonds form no network in three dimensions. If its parts are held together only weakly, the volume can be far off, since the energy then changes little with the gaps between them and no potential has dispersion.", "Relaxing the crystal took 22 steps in PET-OMATPES and 22 steps in MACE-MPA-0."], "on_the_method": {"caveats": ["PET-OMATPES learned plain r²SCAN, with no Hubbard U and no fitted references, so its energies aren't on the scale of a ground state in r²SCAN+U+rVV10. This crystal's bonds form no network in three dimensions. If its parts are held together only weakly, the volume can be far off, since the energy then changes little with the gaps between them and no potential has dispersion."]}}, "run_times": {"this_calculation": ["The learned potentials MACE-MPA-0, PET-MAD, PET-OMat and PET-OMATPES, relaxation in each, 10 runs: from 19 s (6 atoms) to 90 s (17 atoms) on 4 vCPUs, summing to 5.0 min."]}}